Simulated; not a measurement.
{"formula": "CaMgNi4", "space_group": "F-43m", "property": "surface energy and work function", "of": {"face": "(1 1 0)", "terminations": ["2 Ni, with CaMgNi2 at 1.23 Å beneath it as cut", "CaMgNi2, with 2 Ni at 1.23 Å beneath it as cut"]}, "method": {"name": "r²SCAN on a slab", "program": "dft", "known_error": "In our r²SCAN tests on four faces of Fe and Ni, work functions were 0.25 to 1.0 eV too low, and Fe's mean surface energy matched measurement; other magnets' are untested."}, "notes": ["The slab was started in the crystal's magnetic order, and no other was tried at the face.", "The surface stress is rough: in our test on one face of a metal, it went from 0.8 to 1.9 N/m with the mesh and the thickness.", "The moments are sizes, for each element's outermost atoms, however deep those lie. Each is within a sphere whose radius is about 0.4 of its atom's shortest bond, so a change in that bond at the face changes the value by that alone.", "The cut breaks 20.5 Ca–Ni (2.88 Å), 20.5 Mg–Ni (2.88 Å), 17.6 Ni–Ni (2.44 to 2.47 Å) and 5.9 Ca–Mg (3.01 Å) bonds per nm², for the two new faces together.", "The slab's two sides differ, so its energy and stress are their means, and any pair of numbers is in the order of the terminations.", "The slab is bare and stoichiometric. A learned potential (PET-OMat) chose its cut and starting positions, from which r²SCAN relaxed it, with its middle held. A reconstruction may have been missed, and no other thickness was tried."], "caution": "The crystal's structure or ground state is in some doubt; see the notes after the results.", "values": {"mean_surface_energy_J_per_m2": 1.6, "work_function_eV": [3.93, 3.22], "mean_tensile_surface_stress_averaged_over_directions_N_per_m": 0.9, "outer_atoms_move_out_from_slab_middle_A": [{"Ni": -0.19}, {"Ca": 0.32, "Mg": -0.15, "Ni": -0.2}], "moment_within_spheres_of_topmost_atoms_μB": [{"Ni": 0.55}, {"Ni": 0.55}], "their_moment_within_spheres_in_the_crystal_μB": [{"Ni": 0.39}, {"Ni": 0.39}]}, "structure": {"cell": {"a": 6.946}, "sites": [["Ca", "4a", 0, 0, 0], ["Mg", "4c", 0.25, 0.25, 0.25], ["Ni", "16e", 0.6242, 0.6242, 0.6242]], "relaxed_in": "r²SCAN", "starting_structure": "a calculated one from the Materials Project", "slab": {"atoms": 30, "thickness_A": 12.3, "surface_cell": {"a": 4.91, "b": 6.95, "gamma": 90.0}}}, "ground_state": {"method": "r²SCAN", "program": "dft", "energy_above_hull_meV_per_atom": 7, "magnetic_order": "ferromagnetic"}, "notes_on_the_results": {"notes": ["Another cut of this face gives 1.52 J/m².", "The remaining notes are on the crystal's structure and ground state.", "DFT often gives a metal weak moments that the real one lacks, so this one's may not be real."]}, "run_times": {"this_property": ["The learned potential PET-OMat, first guess at the structure, which DFT may not use (6 atoms): 14 s on 4 vCPUs (Intel Xeon).", "The learned potential PET-OMat, screening and relaxations of candidate slabs, 3 runs (at most 96 atoms): from 33 s (1 face) to 1.9 min (7 faces) on 16 vCPUs, summing to 3.1 min.", "r²SCAN relaxation in a fixed cell, 7 runs (spin-polarised, cell with vacuum, 4 steps): from 29 s (18 atoms, 64 k-points) to 4.1 min (36 atoms, 40 k-points) on 16 vCPUs (AMD EPYC), summing to 18 min.", "r²SCAN single point, 11 runs (spin-polarised): from 52 s (18 atoms, 121 k-points, cell with vacuum) to 5.0 min (36 atoms, 66 k-points, cell with vacuum) on 16 vCPUs (AMD EPYC), summing to 29 min.", "r²SCAN single point, 2 runs (6 atoms, spin-polarised): 2.6 min (2,057 k-points) and 2.8 min (2,299 k-points) on 4 vCPUs (AMD EPYC).", "Together these used 14 vCPU-hours.", "These runs were for 7 cuts of its faces together."]}}